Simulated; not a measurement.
{"formula": "NaGeNbO5", "space_group": "P2_1/c", "property": "effective masses", "method": {"name": "r²SCAN without spin–orbit coupling or phonons, as the bare bands' conductivity masses, averaged over each edge's carriers at 300 K", "program": "The DFT code and BoltzTraP2 26.3.1", "known_error": "We have no test on bands as narrow as its holes', whose masses depend strongly on the functional, and whose real carriers often hop as small polarons, while in our tests the electrons' masses of 12 semiconductors were 8% off HSE06's."}, "notes": ["A carrier's mass is the harmonic mean over directions.", "The distance to the next band is the least at one k-point, among the states within 0.1 eV of the edge.", "The remaining notes are on the crystal's structure and ground state.", "In a wide-gap oxide of Ti, V, Nb, Ta, Mo or W, the gap in r²SCAN is typically 0 to 15% below the measured edge of absorption, by our tests."], "structure": {"cell": {"a": 6.793, "b": 8.91, "c": 7.529, "beta": 115.27}, "sites": [["Na", "4e", 0.2406, 0.0813, 0.2056], ["Ge", "4e", 0.2458, 0.0634, 0.7478], ["Nb", "4e", 0.2596, 0.7389, 0.9797], ["O", "4e", 0.0459, 0.1805, 0.5816], ["O", "4e", 0.1517, 0.5494, 0.3862], ["O", "4e", 0.2533, 0.6784, 0.7475], ["O", "4e", 0.3619, 0.5467, 0.125], ["O", "4e", 0.4367, 0.189, 0.9094]], "relaxed_in": "r²SCAN", "starting_structure": "a measured one from the Crystallography Open Database"}, "values": {"electron_mass_mₑ": 1.5, "electron_masses_by_direction_mₑ": {"at 6° from c": 1.2, "along b": 1.4, "at 6° from the normal to the bc plane": 2.5}, "electron_density_of_states_mass_mₑ": 1.4, "effective_density_of_conduction_states_at_300_K_per_cm3": 4.4e+19, "conduction_bottom_at": "Γ", "distance_to_the_next_conduction_band_eV": 0.27, "hole_mass_mₑ": 4.3, "hole_masses_by_direction_mₑ": {"at 7° from [101]": 3.4, "along b": 4.2, "along [10−1]": 6.0}, "hole_density_of_states_mass_mₑ": 4.3, "effective_density_of_valence_states_at_300_K_per_cm3": 2.2e+20, "valence_top_at": "Γ", "distance_to_the_next_valence_band_eV": 0.01}, "ground_state": {"method": "r²SCAN", "program": "dft", "energy_above_hull_meV_per_atom": 0, "magnetic_order": "none"}, "run_times": {"this_property": ["r²SCAN single point with band energies, 6 runs (32 atoms, 24 k-points): from 14 s (bands at 50 k-points) to 55 s (bands at 320 k-points) on 16 vCPUs (AMD EPYC), summing to 3.4 min.", "BoltzTraP2, band interpolation and Boltzmann transport (32 atoms, 12 bands, 594 irreducible k-points): 24 s on 4 vCPUs (AMD EPYC).", "Together these used 56 vCPU-minutes."]}}